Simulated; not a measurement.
{"formula": "Mg2Au3Zn2", "space_group": "Cmmm", "property": "orbital make-up of the electronic states", "method": {"name": "r²SCAN, with Löwdin's projections of the states", "program": "our DFT code", "known_error": "In our tests on 61 crystals, our DFT code and VASP agreed within 0.05 eV on a centre and 1 point on a share nine times in ten, but another choice of orbitals often changes a share by 10 to 60% of itself, and typically moves a centre by 0.1 eV, or by 0.3 for an early metal's d and 0.7 for a metal's p."}, "notes": ["Our DFT code projects the states on free atoms' orbitals, made orthogonal by Löwdin's method, and our own script averages over energy, so counts and shares are approximate.", "A shell's centre is the mean energy of the middle 80% of its filled states, over all its element's atoms, and its marks are the means around their 10% and 90% points. Its count includes its share of the bonds, so a formally empty shell has one too.", "In our tests against measurement (in arXiv:1505.05245 and arXiv:2007.11150), r²SCAN put the d states of Zn and Cd 1.6 to 3.2 eV too high.", "Energies are from the Fermi level, and states are counted down to −12 eV, or −17 for Zn 3d. A shell may have gaps between its marks, so its centre is a mean and needn't be a level. Weight in a distant band can pull a mark far out, and the centre too.", "Densities of states are of both spins, and are converged to about 5%, except beside narrow peaks and in dips. Those at the Fermi level are averaged over about 0.1 eV, so beside a steep edge they take in its tail.", "These states are calculated without spin–orbit coupling, which would split Au 5d."], "caution": "Some of these results are doubtful; see the notes after them.", "values": {"filled_shells": {"Au 5d": {"electrons_per_atom": 9.8, "centre_eV": -5.07, "lower_mark_eV": -6.4, "upper_mark_eV": -3.9}, "Zn 3d": {"electrons_per_atom": 10.0, "centre_eV": -7.59, "lower_mark_eV": -8.0, "upper_mark_eV": -6.8}}, "states_at_the_fermi_level_per_eV_per_atom": 0.25, "mean_states_per_eV_per_atom_in_ranges_from_the_fermi_level": {"−1.5 to 0 eV": 0.29, "−0.3 to 0 eV": 0.27, "0 to 0.3 eV": 0.25, "0 to 1.5 eV": 0.26}, "shares_at_the_fermi_level_percent": {"Au 5d": 8, "the rest": 92}, "states_at_the_fermi_level_per_eV_per_atom_of_its_element": {"Au 5d": 0.047, "Zn 3d": 0.004}}, "structure": {"cell": {"a": 3.043, "b": 23.452, "c": 3.366}, "sites": [["Mg", "4i", 0, 0.0719, 0], ["Au", "2c", 0.5, 0, 0.5], ["Au", "4j", 0, 0.3561, 0.5], ["Zn", "4i", 0, 0.2063, 0]], "relaxed_in": "r²SCAN", "starting_structure": "a calculated one from the Alexandria database"}, "ground_state": {"method": "r²SCAN", "program": "our DFT code", "energy_above_hull_meV_per_atom": 55, "magnetic_order": "none"}, "notes_on_the_results": {"notes": ["Within 1.5 eV of the Fermi level the density of states, per eV and atom and averaged over about 0.1 eV, is highest (0.30) at −0.55 eV. Within 1.5 eV of the Fermi level it is lowest (0.25) at +0.15 eV.", "The rest of the states lies in shells that aren't named, such as most elements' outer s, or in no orbital, as between the atoms. At the Fermi level it is so large that the named shells are a poor description. Most metals' empty p shells aren't projected on, so their neighbours' counts and shares take in part of that weight."]}, "run_times": {"this_property": ["Our DFT code, r²SCAN single point with density of states (7 atoms, 1,584 k-points, 9,680-point k-mesh for the density of states): 54 s on 16 vCPUs (AMD EPYC)."]}}